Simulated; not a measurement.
{"formula": "Mn3Sb(PO4)4", "space_group": "Cm", "property": "Mössbauer parameters", "of": {"nucleus": "121Sb"}, "method": {"name": "r²SCAN", "program": "dft", "known_error": "In our tests its isomer shifts missed 16 measured ones by 0.5 mm/s on average, and its quadrupole couplings missed 83 measured ones of various elements, three of them Sb's, by 10% in the median."}, "notes": ["The parameters are for atoms at rest. Velocities are for the γ ray of 37.13 keV. They are calculated without the U, on the structure and in the magnetic order that r²SCAN+U gave. The coupling is eQVzz, for the ground level's tabulated quadrupole moment Q of −543 mb (Stone, IAEA, INDC(NDS)-0833, 2021). A site's number counts its element's sites in the structure's order.", "The hyperfine field rests on the calculated magnetic order, leaves out its orbital and dipolar parts, and isn't given as a value. At Sb in Pd₂MnSb it was 15% too large (Phys. Rev. C 13, OSTI 7362589).", "The isomer shift is against InSb, from the density at the nucleus by a straight line that is fitted to the measured shifts of 16 sites. In our tests that line put InSb itself at +0.47 mm/s, and not at zero. How well it ranks similar crystals hasn't been tested.", "Spin–orbit coupling is left out, which can move the gradients at and beside Sb. In our tests it moved some heavy elements' by next to nothing, and Bi's in Bi₂Se₃ by over half.", "The gradients are those of the magnetic state, whose order, uneven filling of the orbitals or slight distortion can give a site a gradient or an asymmetry that the structure's symmetry forbids.", "The remaining notes are on the crystal's structure and ground state.", "In our tests on oxides, the gap in r²SCAN with a U missed measured ones by 0.5 eV on average, and was about as often too wide as too narrow.", "r²SCAN+U can choose the wrong magnetic order, or give one to a crystal that really has none."], "caution": "The crystal's structure or ground state is in some doubt; see the notes after the results.", "values": {"sites": {"Sb1": {"isomer_shift_mm_per_s": 8.3, "quadrupole_coupling_mm_per_s": -2.78, "Vzz_1e21_V_per_m2": 6.34, "asymmetry": 0.58, "Vzz_axis": "at 55° to its shortest bond (to O)", "contact_hyperfine_field_T": null}, "Sb2": {"isomer_shift_mm_per_s": -11.21, "quadrupole_coupling_mm_per_s": 4.55, "Vzz_1e21_V_per_m2": -10.4, "asymmetry": 0.02, "Vzz_axis": "at 15° to its shortest bond (to O)", "contact_hyperfine_field_T": null}}, "mean_isomer_shift_mm_per_s": -1.46}, "structure": {"cell": {"a": 9.775, "b": 12.173, "c": 9.841, "beta": 92.11}, "sites": [["Mn", "2a", 0, 0, 0], ["Mn", "2a", 0.4921, 0, 0.0058], ["Mn", "4b", 0.0825, 0.2498, 0.4378], ["Mn", "4b", 0.2515, 0.2502, 0.933], ["Sb", "2a", 0.3164, 0, 0.5044], ["Sb", "2a", 0.8343, 0, 0.5156], ["P", "2a", 0.1081, 0, 0.2999], ["P", "2a", 0.2324, 0, 0.8183], ["P", "2a", 0.5983, 0, 0.3211], ["P", "2a", 0.7305, 0, 0.8231], ["P", "4b", 0.3481, 0.2379, 0.6374], ["P", "4b", 0.4955, 0.25, 0.1146], ["O", "2a", 0.1391, 0, 0.1509], ["O", "2a", 0.1958, 0, 0.6604], ["O", "2a", 0.3879, 0, 0.838], ["O", "2a", 0.444, 0, 0.3542], ["O", "2a", 0.6071, 0, 0.1684], ["O", "2a", 0.6906, 0, 0.6707], ["O", "2a", 0.8879, 0, 0.8372], ["O", "2a", 0.9577, 0, 0.3216], ["O", "4b", 0.1502, 0.25, 0.0907], ["O", "4b", 0.1752, 0.4024, 0.391], ["O", "4b", 0.1654, 0.1007, 0.8821], ["O", "4b", 0.1677, 0.3995, 0.8936], ["O", "4b", 0.1878, 0.0956, 0.3836], ["O", "4b", 0.1964, 0.2402, 0.6087], ["O", "4b", 0.378, 0.2467, 0.7898], ["O", "4b", 0.4144, 0.1271, 0.5795], ["O", "4b", 0.4259, 0.3238, 0.5563], ["O", "4b", 0.4213, 0.1504, 0.0445], ["O", "4b", 0.4243, 0.3507, 0.0461], ["O", "4b", 0.4736, 0.2483, 0.2658]], "relaxed_in": "r²SCAN+U (U = 1.7 eV on Mn)", "starting_structure": "a calculated one from the Materials Project"}, "ground_state": {"method": "r²SCAN+U", "program": "dft", "energy_above_hull_meV_per_atom": 69, "magnetic_order": "antiferromagnetic", "kind_of_order_is_decided_in_this_method": false}, "notes_on_the_results": {"notes": ["At Sb1 the calculation gives a contact hyperfine field of size 9.2 T.", "At Sb2 the calculation gives a contact hyperfine field of size 0.4 T.", "By Löwdin's projections, Sb1's valence shell holds 0.97 s and 1.67 p electrons, of which the p orbital along the axis of Vzz holds 0.54 electrons, and the two across it 0.57 each on average; Sb2's valence shell holds 1.90 s and 1.50 p electrons, of which the p orbital along the axis of Vzz holds 0.52 electrons, and the two across it 0.49 each on average. These counts move charge from anions to cations, so they compare only between sites with like neighbours, and to about 0.03 electron. In our tests an imbalance of under 0.2 electron followed the gradient poorly. In a few test crystals an s electron was worth about −19 mm/s of shift, and a p electron +1.", "The remaining notes are on the crystal's structure and ground state.", "The magnetic order is undecided, since the lowest states are too close to rank with confidence.", "The electrons with a U may settle in several states, and this is the lowest that a search found in this cell.", "The ground state's band edges weren't searched for again with spin–orbit coupling, so its gap with that may be too wide."]}, "run_times": {"this_property": ["r²SCAN single point, 3 runs (96 atoms, spin-polarised): from 3.7 min (8 k-points) to 57 min (90 k-points) on 16 vCPUs (AMD EPYC), summing to 1.9 h.", "r²SCAN single point with electric field gradients, 2 runs (96 atoms, spin-polarised): 14 min (54 k-points) and 47 min (96 k-points) on 16 vCPUs (AMD EPYC).", "Together these used 46 vCPU-hours."]}}